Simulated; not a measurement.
{"formula": "InSbS3", "space_group": "C2/m", "property": "Mössbauer parameters", "of": {"nucleus": "121Sb"}, "method": {"name": "r²SCAN+rVV10", "program": "dft", "known_error": "In our tests its isomer shifts missed 16 measured ones by 0.5 mm/s on average, and its quadrupole couplings missed 83 measured ones of various elements, three of them Sb's, by 10% in the median."}, "notes": ["The parameters are for atoms at rest. Velocities are for the γ ray of 37.13 keV. The coupling is eQVzz, for the ground level's tabulated quadrupole moment Q of −543 mb (Stone, IAEA, INDC(NDS)-0833, 2021).", "The isomer shift is against InSb, from the density at the nucleus by a straight line that is fitted to the measured shifts of 16 sites. In our tests that line put InSb itself at +0.47 mm/s, and not at zero. How well it ranks similar crystals hasn't been tested.", "Spin–orbit coupling is left out, which can move the gradients at and beside In and Sb. In our tests it moved some heavy elements' by next to nothing, and Bi's in Bi₂Se₃ by over half.", "The remaining notes are on the crystal's structure and ground state.", "The gap in r²SCAN+rVV10 is typically 20 to 30% too narrow, by our tests."], "caution": "The crystal's structure or ground state is in some doubt; see the notes after the results.", "structure": {"cell": {"a": 18.943, "b": 3.984, "c": 6.471, "beta": 93.37}, "sites": [["In", "4i", 0.1053, 0, 0.0679], ["Sb", "4i", 0.4043, 0, 0.4342], ["S", "4i", 0.0165, 0, 0.7559], ["S", "4i", 0.1734, 0, 0.4185], ["S", "4i", 0.3317, 0, 0.0951]], "relaxed_in": "r²SCAN+rVV10", "starting_structure": "a calculated one from the Alexandria database"}, "values": {"sites": {"Sb": {"isomer_shift_mm_per_s": -6.77, "quadrupole_coupling_mm_per_s": 5.23, "Vzz_1e21_V_per_m2": -11.9, "asymmetry": 0.06, "Vzz_axis": "at 15° to its shortest bond (to S)"}}}, "ground_state": {"method": "r²SCAN+rVV10", "program": "dft", "energy_above_hull_meV_per_atom": 99, "magnetic_order": "none"}, "notes_on_the_results": {"notes": ["By Löwdin's projections, Sb's valence shell holds 1.88 s and 2.33 p electrons, of which the p orbital along the axis of Vzz holds 0.82 electrons, and the two across it 0.75 each on average. These counts move charge from anions to cations, so they compare only between sites with like neighbours, and to about 0.03 electron. In our tests an imbalance of under 0.2 electron followed the gradient poorly. In a few test crystals an s electron was worth about −19 mm/s of shift, and a p electron +1.", "The remaining notes are on the crystal's structure and ground state.", "The crystal lies 99 meV per atom above another structure of this formula, one from the Materials Project in space group Pnma."]}, "run_times": {"this_property": ["r²SCAN+rVV10 single point with electric field gradients (10 atoms, 160 k-points): 7 s on 16 vCPUs (AMD EPYC).", "r²SCAN+rVV10 single point (10 atoms, 160 k-points): 12 s on 16 vCPUs (AMD EPYC).", "Together these used 5.1 vCPU-minutes."]}}